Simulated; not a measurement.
{"formula": "ScCuZn2", "space_group": "Cmcm", "property": "relaxed structure and formation energy", "method": {"name": "r²SCAN", "program": "dft", "known_error": "On alloys and other crystals with few anions or none in our tests, it missed measured formation enthalpies by 0.05 eV per atom and volumes by 1.5% on average. Its competing phases and elements may have used one too. Put on one zero, their energies agreed within 0.13 meV per atom in nine of ten, but about one magnetic run in fifty ended in another state."}, "notes": ["A learned potential took the relaxation's first steps, and DFT finished it. No distortion of lower symmetry was looked for, except any that an order of spins or orbitals brings, so the crystal may be unstable against one.", "The hull is built from a list of measured and predicted phases of these elements, in the same method. Most of those were relaxed by a learned potential and then loosely by DFT, which in a few left the potential's cell as it was.", "In our tests the cohesive energies of 22 transition metals missed by 0.4 eV per atom on average, and a compound carries its elements' errors in proportion.", "The states at the Fermi level are averaged over about 0.1 eV.", "The formation energy is relative to hcp Sc (ferromagnetic in r²SCAN, unlike the real metal; the moments lower that metal by about 40 meV per Sc atom), fcc Cu and hcp Zn."], "caution": "Some of these results are doubtful; see the notes after them.", "structure": {"cell": {"a": 4.055, "b": 9.101, "c": 6.736}, "sites": [["Sc", "4c", 0, 0.073, 0.25], ["Cu", "4c", 0, 0.7817, 0.25], ["Zn", "8f", 0, 0.3644, 0.0571]], "relaxed_in": "r²SCAN", "before_relaxation": {"source": "a calculated one from the Alexandria database", "space_group": "Cmcm", "cell": {"a": 4.053, "b": 9.215, "c": 6.897}, "sites": [["Sc", "4c", 0, 0.0724, 0.25], ["Cu", "4c", 0, 0.7799, 0.25], ["Zn", "8f", 0, 0.365, 0.0567]]}}, "values": {"formation_energy_eV_per_atom": -0.318, "energy_above_hull_meV_per_atom": 17, "cohesive_energy_eV_per_atom": 3.03, "band_gap_eV": 0.0, "states_at_fermi_level_per_eV_per_atom": 0.5, "unenhanced_sommerfeld_coefficient_mJ_per_K2_per_mol_of_atoms": 1.19, "density_g_per_cm3": 6.39, "volume_Å3_per_atom": 15.54, "magnetic_order": "none", "dimensions_of_bonding": 3, "is_polar": false, "nearest_neighbours_Å": {"Cu–Zn": 2.46, "Sc–Cu": 2.65}, "neighbours": {"Sc": "3 Cu (1 at 2.65 and 2 at 2.78 Å), 10 Zn (6 at 2.95 and 4 at 3.07 Å) and 2 Sc at 3.62 Å [2 more Cu at 3.62 Å]", "Cu": "6 Zn (2 at 2.46 and 4 at 2.52 Å) and 3 Sc (1 at 2.65 and 2 at 2.78 Å)", "Zn": "3 Cu (1 at 2.46 and 2 at 2.52 Å), 4 Zn (1 at 2.59, 1 at 2.60 and 2 at 3.01 Å) and 5 Sc (3 at 2.95 and 2 at 3.07 Å)"}, "shortest_distances_of_other_pairs_Å": {"Cu–Cu": 3.97}, "lowest_mixture_of_other_formulas": [{"formula": "ScZn2", "space_group": "P6/mmm", "share_of_atoms": 0.45, "formation_energy_eV_per_atom": -0.407, "structure_is_by_analogy": true}, {"formula": "Sc2Cu7Zn3", "space_group": "Cm", "share_of_atoms": 0.343, "formation_energy_eV_per_atom": -0.251, "structure_is_from": "our own calculations"}, {"formula": "Sc6Cu7Zn16", "space_group": "Fm-3m", "share_of_atoms": 0.207, "formation_energy_eV_per_atom": -0.318, "structure_is_by_analogy": true}], "energy_above_that_mixture_meV_per_atom": 17}, "notes_on_the_results": {"notes": ["Learned potentials relaxed some other structures of this formula and put them higher, and DFT didn't calculate them, so one may still be lower. The nearest is in space group Fm-3m, and is estimated to lie about 45 meV per atom higher.", "The relaxed crystal is itself among the listed phases, one from Alexandria.", "No lower state came from starting with parallel or opposed spins."]}, "run_times": {"relaxation_and_ground_state": ["The learned potential PET-MAD, first guess at the structure, which DFT may not use (8 atoms): 13 s on 4 vCPUs (Intel Xeon).", "r²SCAN single point, 8 runs (8 atoms): from 10 s (288 k-points, light settings) to 24 s (300 k-points, spin-polarised, light settings) on 4 vCPUs (AMD EPYC), summing to 2.3 min.", "r²SCAN single point, 4 runs (16 atoms, spin-polarised, light settings): from 12 s to 23 s (both of those: 150 k-points) on 16 vCPUs (AMD EPYC), summing to 66 s.", "r²SCAN relaxation, 2 runs (8 atoms): 14 s (288 k-points, 6 steps) and 16 s (800 k-points, 4 steps) on 16 vCPUs (AMD EPYC).", "r²SCAN single point with band energies (8 atoms, 400 k-points, bands at 295 k-points): 10 s on 16 vCPUs (AMD EPYC).", "Together these used 38 vCPU-minutes."]}}